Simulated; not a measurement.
{"formula": "CsRbAgSb", "space_group": "Ama2", "property": "band gap", "method": {"name": "HSE06, without phonons or spin–orbit coupling, but for the values that name the coupling", "program": "dft", "known_error": "In our tests on 80 compounds of Cu or Ag, HSE06 missed the measured gap by 0.35 eV on average, and was usually too narrow."}, "notes": ["The change that spin–orbit coupling makes to the gap is from HSE06 made self-consistent with it."], "caution": "The crystal's structure or ground state is in some doubt; see the notes after the results.", "structure": {"cell": {"a": 6.602, "b": 8.428, "c": 11.22}, "sites": [["Cs", "4b", 0.25, 0.1516, 0], ["Rb", "4b", 0.25, 0.1535, 0.3378], ["Ag", "4a", 0, 0, 0.6749], ["Sb", "4b", 0.25, 0.2517, 0.6676]], "relaxed_in": "r²SCAN+rVV10", "starting_structure": "a calculated one from the Open Quantum Materials Database"}, "values": {"band_gap_eV": 1.82, "gap_type": "direct", "valence_top_at": "Γ", "conduction_bottom_at": "Γ", "least_direct_gap_eV": 1.82, "band_gap_with_spin_orbit_eV": 1.79, "gap_type_with_spin_orbit": "indirect, but nearly direct", "least_direct_gap_with_spin_orbit_eV": 1.8}, "ground_state": {"method": "r²SCAN+rVV10", "program": "dft", "energy_above_hull_meV_per_atom": 10, "band_gap_eV": 1.49, "band_gap_with_spin_orbit_eV": 1.47, "magnetic_order": "none"}, "notes_on_the_results": {"notes": ["The remaining notes are on the crystal's structure and ground state.", "The crystal lies 10 meV per atom above another structure of this formula, one from OQMD in space group P2_1/m."]}, "run_times": {"this_property": ["HSE06 single point with band energies, 2 runs (8 atoms): 17 s (3×3×3 k-mesh, bands at 1 k-point) and 47 s (60 k-points, bands at 5 k-points) on 16 vCPUs (Intel Xeon).", "HSE06+SOC single point with band energies (8 atoms, 3×3×3 k-mesh, bands at 1 k-point): 92 s on 16 vCPUs (Intel Xeon).", "Together these used 42 vCPU-minutes."]}}